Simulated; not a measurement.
{"formula": "C4H6CdN8S2", "space_group": "P2_1/c", "property": "orbital make-up of the electronic states", "method": {"name": "r²SCAN+rVV10, with Löwdin's projections of the states", "program": "our DFT code", "known_error": "In our tests on 61 crystals, our DFT code and VASP agreed within 0.05 eV on a centre and 1 point on a share nine times in ten, but another choice of orbitals often changes a share by 10 to 60% of itself, and typically moves a centre by 0.1 eV, or by 0.3 for an early metal's d and 0.7 for a metal's p."}, "notes": ["Our DFT code projects the states on free atoms' orbitals, made orthogonal by Löwdin's method, and our own script averages over energy, so counts and shares are approximate.", "A shell's centre is the mean energy of the middle 80% of its filled states, over all its element's atoms, and its marks are the means around their 10% and 90% points. Its count includes its share of the bonds, so a formally empty shell has one too.", "In our tests against measurement (in arXiv:1505.05245 and arXiv:2007.11150), r²SCAN put the d states of Zn and Cd 1.6 to 3.2 eV too high.", "Energies are from the valence-band top, and states are counted down to −12 eV, or −17 for Cd 4d. A shell may have gaps between its marks, so its centre is a mean and needn't be a level. Weight in a distant band can pull a mark far out, and the centre too.", "The shares of the highest filled and the lowest empty state are means over any states that are degenerate with them. Those within 0.3 eV can differ, since a flatter band nearby can outweigh that state.", "The rest of the states lies in shells that aren't named, such as most elements' outer s, or in no orbital, as between the atoms. Most metals' empty p shells aren't projected on, so their neighbours' counts and shares take in part of that weight.", "The remaining notes are on the crystal's structure and ground state.", "The gap in r²SCAN+rVV10 is typically 20 to 30% too narrow, by our tests."], "caution": "Some of these results are doubtful; see the notes after them.", "values": {"filled_shells": {"Cd 4d": {"electrons_per_atom": 10.0, "centre_eV": -7.43, "lower_mark_eV": -7.9, "upper_mark_eV": -6.7}, "C 2p": {"electrons_per_atom": 2.7, "centre_eV": -6.06, "lower_mark_eV": -10.4, "upper_mark_eV": -2.9}, "N 2p": {"electrons_per_atom": 3.1, "centre_eV": -5.16, "lower_mark_eV": -10.8, "upper_mark_eV": -2.0}, "H 1s": {"electrons_per_atom": 0.6, "centre_eV": -5.99, "lower_mark_eV": -9.3, "upper_mark_eV": -3.3}, "S 3p": {"electrons_per_atom": 4.5, "centre_eV": -2.28, "lower_mark_eV": -6.2, "upper_mark_eV": -0.4}}, "shares_within_0.3_eV_of_the_valence_band_top_percent": {"S 3p": 72, "N 2p": 20, "Cd 4d": 4, "H 1s": 1, "C 2p": 1, "the rest": 2}, "shares_within_0.3_eV_of_the_conduction_band_bottom_percent": {"N 2p": 69, "C 2p": 12, "H 1s": 3, "S 3p": 2, "the rest": 14}, "shares_of_the_highest_filled_state_percent": {"S 3p": 72, "N 2p": 21, "Cd 4d": 5, "H 1s": 1, "the rest": 1}, "shares_of_the_lowest_empty_state_percent": {"N 2p": 47, "C 2p": 22, "H 1s": 3, "S 3p": 1, "the rest": 27}}, "structure": {"cell": {"a": 11.32, "b": 5.297, "c": 7.716, "beta": 92.51}, "sites": [["Cd", "2a", 0, 0, 0], ["C", "4e", 0.1949, -0.0041, 0.6405], ["C", "4e", 0.3936, 0.6979, 0.2219], ["N", "4e", 0.1637, 0.2036, 0.5511], ["N", "4e", 0.2635, 0.1956, 0.9929], ["N", "4e", 0.3136, 0.5231, 0.1333], ["N", "4e", 0.3543, 0.1708, 0.5415], ["H", "4e", 0.354, 0.6152, 0.7188], ["H", "4e", 0.4087, 0.6374, 0.3562], ["H", "4e", 0.4761, 0.6973, 0.1547], ["S", "4e", 0.1106, 0.7227, 0.2434]], "relaxed_in": "r²SCAN+rVV10", "starting_structure": "a measured one from the Crystallography Open Database"}, "ground_state": {"method": "r²SCAN+rVV10", "program": "our DFT code", "energy_above_hull_meV_per_atom": 290, "magnetic_order": "none"}, "notes_on_the_results": {"notes": ["What a shell has below the lowest energy that is counted, as in the 2s bands of N, O and F, is left out, so its count can be short. That limit may run through a band here, so the marks and centres of C 2p and N 2p may depend on it."]}, "run_times": {"this_property": ["Our DFT code, r²SCAN+rVV10 single point with density of states (42 atoms, 60 k-points, 440-point k-mesh for the density of states): 65 s on 16 vCPUs (AMD EPYC)."]}}